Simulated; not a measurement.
{"formula": "Sb2Te3", "space_group": "C2/m", "property": "point defect", "of": {"defect": "I on Te's site", "site": ["Te", "4i", 0.427, 0, 0.1381]}, "method": {"name": "DD-RSH-CAM supercell at one k-point, with the atoms held where r²SCAN+rVV10 left them after a search in PBEsol, and corrected for its size", "program": "VASP 6.6.1, with our DFT code for the band gap and the permittivities, and pydefect 0.10.1 for the correction", "known_error": "Seventeen donors' levels were 0.19 eV from measured ones on average, but the six deeper than 0.1 eV were 0.4 off and the worst 1.7."}, "notes": ["Those differ slightly, which adds to the error of any difference between the runs, and can by itself fail a check.", "Only the nearest neighbours are listed, so longer bonds may be left out.", "A shallow level's depth isn't the hybrid's own, since the model takes its mass and permittivity from the study in r²SCAN.", "The remaining notes are on the crystal's structure and ground state.", "Without spin–orbit coupling, a narrow gap in r²SCAN+rVV10 of a compound of Sb, Te, Hg or Tl can be too wide as well as too narrow.", "With spin–orbit coupling a gap in r²SCAN+rVV10 is usually too narrow, so it needn't be nearer the real one than the gap without."], "caution": "Some of these results are doubtful; see the notes after them.", "structure": {"cell": {"a": 15.457, "b": 4.247, "c": 10.175, "beta": 95.4}, "sites": [["Sb", "4i", 0.0185, 0, 0.2855], ["Sb", "4i", 0.2352, 0, 0.6837], ["Te", "4i", 0.1698, 0, 0.1454], ["Te", "4i", 0.3638, 0, 0.5035], ["Te", "4i", 0.427, 0, 0.1381]], "relaxed_in": "r²SCAN+rVV10", "starting_structure": "a calculated one from the Materials Project"}, "values": {"host_band_gap_eV": 0.39, "stable_charges": [1, 0], "transition_levels": [{"charges": "+1/0", "above_valence_band_eV": 0.39, "below_conduction_band_eV": 0.0, "kind": "shallow donor"}]}, "ground_state": {"method": "r²SCAN+rVV10", "program": "our DFT code", "energy_above_hull_meV_per_atom": 35, "magnetic_order": "none"}, "notes_on_the_results": {"notes": ["Charges from +1 to −1 were calculated, in a supercell of 50 atoms whose images lie 10.2 Å apart. There, at one mean-value k-point, away from Γ, VASP relaxed ten defect structures with PBEsol, and then, with r²SCAN+rVV10, the best at each charge that the defect held. A relaxation stops, often at its first step in the second functional, once it is predicted to gain under 4 meV more in the first or 8 meV in the second, and that gain is counted. One that runs out of steps may have up to 50 meV left. The size correction (after Kumagai and Oba) uses a static permittivity of 17 to 183 by axis, from our DFT code's perturbation theory with r²SCAN. That functional gives this crystal a direct gap of only 0.43 eV, so the permittivity is a rough one, from a coarse k-mesh that avoids the points of high symmetry. Of three sites it is on the one that is lowest at a charge of +1, by 0.27 and 0.29 eV in PBEsol. Its other charges were started only there, and on another site its levels may differ.", "VASP then ran DD-RSH-CAM on three of the defect's structures and on the perfect cell, with the atoms held. Those are the states that were stable in r²SCAN or might become so, and the hybrid hasn't tested any other charge. The valence-band top is the perfect cell's highest level, moved by r²SCAN's step from its k-point to the true top, and the gap of 0.4 eV is DD-RSH-CAM's by our DFT code. These values leave out spin–orbit coupling, which narrows the ground state's gap by 0.11 eV. DD-RSH-CAM's share of exact exchange falls from 100% at short range to 4% at long range, which is the inverse of the crystal's electronic permittivity, and is half way between at 0.4 Å.", "As the Fermi level rises through the gap, the defect's charge goes from +1 to 0. (+1/0) is shallow: no deeper state of its electron was found, and a hydrogen-like model with a calculated band mass of 0.16 free-electron masses binds it by under 0.01 eV. No negative state was found to be stable in the gap (though the crossing (+1/−1) lies only 0.15 eV inside the conduction band).", "Counting from the valence-band top, the study from r²SCAN+rVV10's energies, in HSE06's gap of 0.5 eV, has (+1/0) shallow, under 0.01 eV from the conduction-band bottom by a hydrogen-like model.", "At a charge of +1, it has 4 Sb at 3.20 to 3.81 Å and 3 Te at 3.82 to 3.89 Å, where Te had 4 Sb at 2.89 to 3.86 Å and 3 Te at 3.78 to 3.93 Å.", "In DD-RSH-CAM some of the charge is in a band at a charge of 0, so that state is left out.", "At a charge of −1 at least one starting structure didn't settle, or rearranged the whole cell, and is left out.", "These further numbers aren't settled. A state at a charge of 0 isn't counted, since some of the charge is in a band. If it is counted, then by DD-RSH-CAM's own states, at +1, 0 and −1, (+1/0) lies 0.37 eV inside the conduction band. The energy of so spread an electron depends on the cell. At its one k-point, the perfect crystal's lowest empty level lies 0.54 eV above the conduction-band bottom, and the electron gains up to 0.07 eV by exchange with itself.", "The remaining notes are on the crystal's structure and ground state.", "The crystal lies 35 meV per atom above another structure of this formula, a measured one (COD 9007590) in space group R-3m, whose strongest bonds, judged by their lengths, form layers."]}, "run_times": {"this_property": ["Our DFT code, r²SCAN DFPT permittivity and Born charges with their ground state (10 atoms, 120 k-points, 360-point k-mesh for the density and further k-points of its own for the field's response): 5.9 min on 16 vCPUs (AMD EPYC).", "Our DFT code, RPA@r²SCAN dielectric matrix at one q-point with its ground state (10 atoms, 3 k-points, 1,387 empty bands, 150 eV screening cutoff): 38 s on 16 vCPUs (AMD EPYC).", "Our DFT code, DD-RSH-CAM single point (10 atoms, 60 k-points): 3.4 min on 16 vCPUs (AMD EPYC).", "Our DFT code, DD-RSH-CAM's screened stand-in single point with band energies (10 atoms, 60 k-points, bands at 11 k-points): 5.8 min on 16 vCPUs (AMD EPYC).", "Our DFT code, r²SCAN single point, 2 runs (10 atoms): 9 s (36 k-points) and 16 s (120 k-points) on 4 vCPUs (AMD EPYC).", "Our DFT code, r²SCAN single point with band energies, 4 runs (10 atoms, 81 k-points): from 7 s (bands at 68 k-points) to 13 s (bands at 132 k-points) on 16 vCPUs (AMD EPYC), summing to 39 s.", "Our DFT code, r²SCAN single point with band energies, 3 runs (10 atoms): from 7 s (60 k-points, bands at 4 k-points) to 18 s (81 k-points, bands at 30 k-points) on 4 vCPUs (AMD EPYC), summing to 38 s.", "Our DFT code, HSE06 single point with band energies (10 atoms, 60 k-points, bands at 11 k-points): 5.7 min on 16 vCPUs (AMD EPYC).", "Our DFT code, r²SCAN DFPT permittivity and Born charges with their ground state (10 atoms, 30 k-points): 2.9 min on 16 vCPUs (AMD EPYC).", "Our DFT code, r²SCAN DFPT Γ-point phonons with their ground state (10 atoms, 30 k-points): 6.9 min on 16 vCPUs (AMD EPYC).", "pydefect, finite-size charge corrections, 11 runs: 2 to 5 s each on 4 vCPUs, summing to 33 s.", "Its runs, timed or not, include those on the perfect crystal, and the semilocal search for the defect's structures."]}}